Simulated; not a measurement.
{"formula": "BaAgNiF6", "space_group": "C2", "property": "surface energy and band edges", "of": {"face": "(0 1 0)", "terminations": ["Ag, with 2 F at 0.26 Å beneath it as cut", "BaF2, with NiF2 at 1.58 Å beneath it as cut"]}, "method": {"name": "r²SCAN+U (U = 2.4 eV on Ni) on a slab, with HSE06 for the band edges that are marked so", "program": "dft", "known_error": "We haven't tested such a face's values against measurement."}, "notes": ["The slab was started in the crystal's magnetic order, and no other was tried at the face.", "The moments are sizes, for each element's outermost atoms, however deep those lie. Each is within a sphere whose radius is about 0.4 of its atom's shortest bond, so a change in that bond at the face changes the value by that alone.", "The cut breaks 6.3 Ag–F (2.12 Å) and 6.3 Ba–F (2.56 Å) bonds per nm², for the two new faces together.", "The slab's two sides differ, so its energy and stress are their means, and any pair of numbers is in the order of the terminations.", "With a U, the d or f electrons at a face may have several states, and no other was sought.", "The slab is bare and stoichiometric. A learned potential (PET-OMat) chose its cut and starting positions, from which r²SCAN+U relaxed it, with its middle held. A reconstruction may have been missed.", "The remaining notes are on the crystal's structure and ground state.", "r²SCAN+U can choose the wrong magnetic order, or give one to a crystal that really has none."], "caution": "Some of these results are doubtful; see the notes after them.", "values": {"mean_surface_energy_J_per_m2": 0.58, "ionisation_energy_eV": null, "electron_affinity_eV": null, "mean_tensile_surface_stress_averaged_over_directions_N_per_m": 0.2, "outer_atoms_move_out_from_slab_middle_A": [{"Ag": -0.3}, {"F": -0.04, "Ba": -0.34}], "moment_within_spheres_of_topmost_atoms_μB": [{"Ag": 0.47, "Ni": 1.75}, {"Ag": 0.58, "Ni": 1.76}], "their_moment_within_spheres_in_the_crystal_μB": [{"Ag": 0.58, "Ni": 1.74}, {"Ag": 0.58, "Ni": 1.74}]}, "structure": {"cell": {"a": 5.734, "b": 9.434, "c": 5.534, "beta": 91.91}, "sites": [["Ag", "2a", 0, 0, 0], ["Ba", "2b", 0, 0.3292, 0.5], ["Ni", "2a", 0, 0.6629, 0], ["F", "4c", 0.1307, 0.8257, 0.2051], ["F", "4c", 0.1453, 0.5272, 0.2281], ["F", "4c", 0.1995, 0.1581, 0.1872]], "relaxed_in": "r²SCAN+U (U = 2.4 eV on Ni)", "starting_structure": "a calculated one from the Alexandria database", "slab": {"atoms": 54, "thickness_A": 28.3, "surface_cell": {"a": 5.53, "b": 5.73, "gamma": 91.9}}}, "ground_state": {"method": "r²SCAN+U", "program": "dft", "energy_above_hull_meV_per_atom": 63, "magnetic_order": "antiferromagnetic", "kind_of_order_is_decided_in_this_method": false}, "notes_on_the_results": {"notes": ["Once relaxed, the slab seems to have an electric field inside, which tilts its levels from one face to the other. So its levels are unreliable, and aren't given as values.", "The slab has a gap of at most 0.3 eV. That may be because its faces have states of their own or charge passes between them, but also because its d or f electrons have filled other orbitals than in the crystal, so all its values are doubtful.", "Another cut of this face gives 0.46 J/m², as the mean of its two sides.", "The remaining notes are on the crystal's structure and ground state.", "The magnetic order is undecided, since the lowest states are too close to rank with confidence.", "The crystal has moments on Ag, which has no U, and in our tests on such compounds the gap in r²SCAN+U was typically a third of HSE06's."]}, "run_times": {"this_property": ["The learned potential PET-OMat, first guess at the structure, which DFT may not use (18 atoms): 15 s on 4 vCPUs (AMD EPYC).", "The learned potential PET-OMat, screening and relaxations of candidate slabs, 7 runs: from 72 s (at most 96 atoms, 1 face) to 4.8 min (at most 96 atoms, 13 faces) on 16 vCPUs, summing to 16 min.", "r²SCAN+U single point, 27 runs (spin-polarised): from 35 s (18 atoms, 120 k-points) to 24 min (90 atoms, 40 k-points, cell with vacuum) on 16 vCPUs (AMD EPYC), summing to 2.5 h.", "r²SCAN+U relaxation in a fixed cell, 7 runs (spin-polarised, cell with vacuum): from 2.1 min (36 atoms, 16 k-points, 6 steps) to 14 min (108 atoms, 28 k-points, 5 steps) on 16 vCPUs (AMD EPYC), summing to 39 min.", "r²SCAN+U single point with band energies, 3 runs (spin-polarised): from 26 s (18 atoms, 64 k-points, bands at 1 k-point) to 16 min (108 atoms, 50 k-points, bands at 22 k-points, cell with vacuum) on 16 vCPUs (AMD EPYC), summing to 25 min.", "r²SCAN+U single point with band energies (18 atoms, 24 k-points, bands at 1 k-point, spin-polarised): 33 s on 4 vCPUs (AMD EPYC).", "HSE06 single point with band energies (18 atoms, 24 k-points, bands at 2 k-points, spin-polarised): 64 s on 16 vCPUs (AMD EPYC).", "HSE06 single point, 2 runs (spin-polarised, cell with vacuum): 5.1 min (36 atoms, 16 k-points) and 25 min (72 atoms, 8 k-points) on 16 vCPUs (AMD EPYC).", "Together these used 69 vCPU-hours.", "These runs were for 8 cuts of its faces together."]}}